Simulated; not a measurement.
{"material": "Pnma YScO₃(100) on Fm-3m NiSi₂(110)", "what": "A dielectric film's permittivity, and the inverse capacitance of its ideal interface, calculated in r²SCAN+rVV10", "check_against_measurements": "The interface capacitance from this method failed its check against measurements, so it is only an ideal, abrupt interface's and shouldn't be taken for a real device's. On six measured capacitors it did worse than guessing, being about 60 m²/F too low for two of amorphous Al₂O₃, for which sapphire stood in, and from 7 too low to 9 too high for the others. The permittivities were far better than guessing, but also missed the bars that were set beforehand: the static one through a few crystals with soft modes, and the electronic one narrowly.", "cell": {"method": "Both lattices are from r²SCAN+rVV10 in VASP, and the electrode is strained to fit the film. This is the pair's smallest fit, whose faces needn't be those that would grow. The learned potential PET-MAD, with D3's dispersion, relaxed 32 placings and chose the endings and how the two lie. r²SCAN+rVV10 in our DFT code then relaxed the stack to 0.01 eV/Å, within any symmetry that it nearly had, and with the electrode's last 3 Å held where that potential left it. The DFT runs have no spin. It wasn't searched for unstable modes, and nothing tests whether the two would react.", "film": {"bulk_lattice_lengths_A": [5.715, 7.888, 5.417], "atoms": 90, "thickness_between_outer_atoms_A": 24.5, "plane_at_the_interface_before_relaxing": "2 O"}, "electrode": {"bulk_lattice_lengths_A": [5.375, 5.375, 5.375], "atoms": 30, "thickness_between_outer_atoms_A": 7.6, "plane_at_the_interface_before_relaxing": "2 Ni and 4 Si", "strain_in_the_plane": "+3.8% and +0.8%"}, "shortest_distance_across": "1.72 Å, from the electrode's Si to the film's O"}, "definitions": "The permittivity is along the film's normal. For a film of thickness t, 1/C per area is t/(ε ε₀) plus this one interface's inverse capacitance, and a capacitor's other interface adds its own. t counts from where the film would begin if all its atoms had the density of its middle, and each Å by which that plane is moved into the film adds 11.29/ε m²/F. A negative value only means that the film acts thinner than t. The added oxide thickness is the same quantity in Å of SiO₂. The electrode's imperfect screening is included. A small part of that, the Fermi level's rise within its bands, was worked out from its levels outside the program. Here t counts from 1.20 Å above the electrode's highest atom. Our DFT code's own output counts t from the input's dielectric_boundary, midway between the two sides, and lacks that small part, so it prints another value.", "with_relaxed_ions": {"method": "r²SCAN+rVV10, on 5×4 k-points with 0.15 eV of Gaussian smearing. A charged sheet over the film draws in 3×10¹² electrons per cm², and the values come from a straight line through the potential's change in the film. The ions relax in its field, at 0 K, with the film free along its normal and in shear but clamped in its plane. Constant forces cancel those that the first relaxation left.", "program": "Our DFT code (PAW, 500 eV)", "known_error": "The permittivity was a median of 4% from measurements at room temperature, on 39 crystals, but four of the five measured above 30 came out 18 to 110% too high. The inverse capacitance failed its check, and in trials on about 40 stacks a thicker film, a tighter relaxation or an electrode's finer k-mesh moved it by up to 0.8 m²/F, but for one that then fell into another structure.", "warnings": ["Some of these results are doubtful; see the notes after them."], "errors_from_the_lines_bend_and_any_leak_alone": {"permittivity": 0.4, "inverse_capacitance_m2_per_F": 0.1}, "static_permittivity": 20.3, "inverse_interface_capacitance_m2_per_F": 0.4, "added_oxide_thickness_A": 0.1, "notes_on_the_results": {"warnings": ["The gate stack's results may be inaccurate because the permittivity varies by 1.9% near the middle of the film. Use a thicker film of one material."]}}, "with_frozen_ions": {"method": "r²SCAN+rVV10, on 5×4 k-points with 0.15 eV of Gaussian smearing. A charged sheet over the film draws in 3×10¹² electrons per cm², and the values come from a straight line through the potential's change in the film. The ions are frozen.", "program": "Our DFT code (PAW, 500 eV)", "known_error": "The permittivity was 5% too high on average, against 36 measured crystals. This inverse capacitance wasn't compared with measurements. A k-mesh twice as fine moved it by up to 0.3 m²/F on ten electrodes. VASP repeated it within 0.5 on five of the six stacks that had a value in both codes.", "errors_from_the_lines_bend_and_any_leak_alone": {"permittivity": 0.002, "inverse_capacitance_m2_per_F": 0.02}, "electronic_permittivity": 4.43, "inverse_interface_capacitance_m2_per_F": 0.5, "added_oxide_thickness_A": 0.2}, "bulk_crystal": {"method": "The dielectric response of the film's bulk crystal in r²SCAN+rVV10, along the film's normal, at 0 K and in a fixed cell", "program": "our DFT code", "known_error": "Against measurements, the electronic value was 5% too high on average (41 crystals). The static one was a median of 5% off (43), but up to 60% too high where a mode is soft, and over three times too high in rutile.", "warnings": ["Some of these results are doubtful; see the notes after them."], "pressure_at_this_lattice_GPa": -0.9, "static_permittivity": 20.6, "electronic_permittivity": 4.44, "notes_on_the_results": {"warnings": ["The static dielectric tensor may be off by 0.1% because a polar mode is soft. Rerun with .accuracy('high') and without any SCF tolerance, then compare the two tensors."]}}, "structure": {"about": "As relaxed above. The first 90 atoms are the film's.", "cell_in_the_plane_A": [[5.417, 0.0], [0.0, 7.888]], "symbols": "O O Y O Sc Sc O Y O O O O Y O Sc Sc O Y O O O O Y O Sc Sc O Y O O O O Y O Sc Sc O Y O O O O Y O Sc Sc O Y O O O O Y O Sc Sc O Y O O O O Y O Sc Sc O Y O O O O Y O Sc Sc O Y O O O O Y O Sc Sc O Y O O Ni Si Si Ni Si Si Ni Si Si Ni Si Si Ni Si Si Ni Si Si Ni Si Si Ni Si Si Ni Si Si Ni Si Si", "positions_A": "3.47 3.81 39.80; 3.47 0.14 39.80; 2.84 5.92 39.13; 0.62 1.97 39.36; 5.29 0.12 38.95; 5.29 3.83 38.95; 4.96 5.92 38.81; 2.69 1.97 38.79; 1.60 4.48 37.86; 1.60 7.35 37.86; 4.43 3.43 37.20; 4.43 0.51 37.20; 0.18 5.92 36.54; 2.01 1.97 36.53; 2.70 0.03 36.17; 2.70 3.92 36.17; 3.41 5.92 35.95; 5.33 1.97 35.76; 1.07 4.48 35.03; 1.07 7.35 35.03; 3.76 3.42 34.41; 3.76 0.53 34.41; 2.62 5.92 33.70; 0.72 1.97 33.62; 0.02 -0.01 33.30; 0.02 3.95 33.30; 4.73 5.92 32.99; 2.84 1.97 32.94; 1.70 4.49 32.20; 1.70 7.35 32.20; 4.40 3.41 31.56; 4.40 0.53 31.56; 0.13 5.92 30.82; 2.03 1.97 30.78; 2.73 0.00 30.46; 2.73 3.95 30.46; 3.43 5.92 30.13; 5.33 1.97 30.09; 1.05 4.48 29.35; 1.05 7.36 29.35; 3.76 3.41 28.71; 3.76 0.53 28.71; 2.62 5.92 27.97; 0.72 1.97 27.93; 0.02 0.00 27.61; 0.02 3.95 27.61; 4.74 5.92 27.29; 2.83 1.97 27.25; 1.69 4.48 26.50; 1.69 7.36 26.50; 4.40 3.41 25.86; 4.40 0.53 25.86; 0.12 5.92 25.12; 2.03 1.97 25.08; 2.72 0.00 24.76; 2.72 3.95 24.76; 3.43 5.92 24.43; 5.33 1.97 24.40; 1.05 4.48 23.66; 1.05 7.36 23.66; 3.75 3.41 23.01; 3.75 0.53 23.01; 2.62 5.92 22.27; 0.71 1.97 22.23; 0.01 0.00 21.91; 0.01 3.95 21.91; 4.73 5.92 21.57; 2.83 1.97 21.56; 1.69 4.47 20.82; 1.69 7.37 20.82; 4.40 3.41 20.17; 4.40 0.54 20.17; 0.11 5.92 19.37; 2.03 1.97 19.36; 2.73 7.89 19.09; 2.73 3.95 19.09; 3.38 5.92 18.79; 5.31 1.97 18.69; 1.09 4.45 17.95; 1.09 7.38 17.95; 3.77 3.43 17.34; 3.77 0.52 17.34; 2.65 5.92 16.61; 0.56 1.97 16.52; 5.41 7.82 16.22; 5.41 4.02 16.22; 4.78 5.92 16.27; 2.65 1.97 16.04; 1.88 4.19 15.27; 1.88 7.65 15.27; 3.45 5.92 6.12; 4.84 0.00 6.00; 2.05 0.00 6.00; 0.74 0.00 8.01; 2.06 5.92 7.88; 4.85 5.92 7.87; 3.44 5.92 9.79; 4.78 7.89 9.82; 2.13 0.01 9.81; 0.76 0.02 11.71; 2.01 5.92 11.67; 4.92 5.92 11.60; 3.50 5.92 13.28; 4.64 0.04 13.49; 2.21 7.85 13.59; 3.45 1.97 6.12; 4.84 3.95 6.00; 2.05 3.95 6.00; 0.74 3.95 8.01; 2.06 1.97 7.88; 4.85 1.97 7.87; 3.46 1.97 9.75; 4.78 3.94 9.82; 2.13 3.94 9.81; 0.76 3.93 11.71; 2.02 1.97 11.60; 4.84 1.97 11.65; 3.37 1.97 13.34; 4.64 3.91 13.49; 2.21 3.98 13.59"}, "run_times": ["structure search with the learned potential PET-MAD and D3 (120 atoms): 154 s on 16 vCPUs (Intel Xeon).", "r²SCAN+rVV10 relaxation of the stack in our DFT code (120 atoms): 477 s on 16 vCPUs (AMD EPYC).", "r²SCAN+rVV10 gating of the stack with frozen ions in our DFT code (120 atoms): 621 s on 16 vCPUs (AMD EPYC).", "r²SCAN+rVV10 gating of the stack with relaxed ions in our DFT code (120 atoms): 1,269 s on 32 vCPUs (AMD EPYC).", "r²SCAN+rVV10 dielectric response of the bulk crystal in our DFT code (20 atoms): 73 s on 16 vCPUs (AMD EPYC)."]}